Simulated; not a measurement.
{"formula": "NpCl3F", "space_group": "C2/m", "property": "magnetic ground state among collinear orders", "method": {"name": "r²SCAN+rVV10", "program": "dft", "known_error": "On compounds of Ce, Yb and the actinides in our tests, it told rightly whether a magnet has a net moment or is an antiferromagnet in 29 of 41, and gave moments to 30 of 43 that have no magnetic order."}, "notes": ["The moments are spins alone, and a site's is that within a sphere whose radius is about 0.4 of its atom's shortest bond.", "The values with spin–orbit coupling rest on a further run, with no atom moved and the spins started along c. All the others leave it out. A small change in an actinide's spin doesn't show that the coupling matters little.", "A partly filled 5f shell has several states in r²SCAN, and a calculation can end in one that is up to 0.1 eV per atom above the lowest, with another gap and another ranking of the magnetic orders.", "The moments on neptunium are the spins alone, without the orbital moment, which opposes the spin and is usually as large or larger. The real moments on neptunium, and their order, may be quite different, or they may vanish.", "r²SCAN puts the filled 5f levels of neptunium too high and the empty ones too low, so the real gap may be much wider than r²SCAN's, as it was by 1.5 to 2 eV in our tests of three dioxides."], "caution": "Some of these results are doubtful; see the notes after them.", "values": {"magnetic_order": "ferromagnetic", "kind_of_order_is_decided_in_this_method": true, "net_moment_μB_per_formula_unit": 3.0, "magnetisation_T": 0.3, "site_moments_μB": {"Np": 2.42}, "with_spin_orbit": {"sizes_of_spin_moments_μB": {"Np": 2.3}, "net_spin_moment_μB_per_formula_unit": 2.87}, "without_it_on_the_same_k_points": {"sizes_of_spin_moments_μB": {"Np": 2.42}, "net_spin_moment_μB_per_formula_unit": 3.0}, "list_of_orders": [{"order": "parallel spins", "energy_meV_per_magnetic_atom": 0}, {"order": "spins opposed in none of the Np–Np pairs at 4.33 Å, none at 4.64 Å and all at 5.49 Å", "energy_meV_per_magnetic_atom": 0.6}, {"order": "spins opposed in none of the Np–Np pairs at 4.33 Å, half at 4.64 Å and 1/3 at 5.49 Å", "energy_meV_per_magnetic_atom": 0.6}, {"order": "spins opposed in none of the Np–Np pairs at 4.33 Å, all at 4.64 Å and 1/3 at 5.49 Å", "energy_meV_per_magnetic_atom": 1.2}, {"order": "spins opposed in all of the Np–Np pairs at 4.33 Å, none at 4.64 Å and all at 5.49 Å", "energy_meV_per_magnetic_atom": 3.5}]}, "structure": {"cell": {"a": 10.482, "b": 8.396, "c": 5.484, "beta": 104.71}, "sites": [["Np", "4i", 0.2076, 0, 0.4229], ["Cl", "4i", 0.0836, 0, 0.7942], ["Cl", "8j", 0.1294, 0.3, 0.259], ["F", "4i", 0.3457, 0, 0.2286]], "relaxed_in": "r²SCAN+rVV10", "starting_structure": "a calculated one, made by putting other elements into a structure from the Materials Project or the Crystallography Open Database and relaxing it with the learned potential PET-OMat"}, "ground_state": {"method": "r²SCAN+rVV10", "program": "dft", "energy_above_hull_meV_per_atom": 36}, "notes_on_the_results": {"notes": ["A run with spin–orbit coupling can settle in several states, so it was started both afresh and from the saved density of a run without the coupling. The start from the density gives the values with the coupling, since it ended 116 meV per Np atom below the fresh start, which had a gap of 1.10 eV. These starts can't rule out a still lower state. Each run that read the density was on the DFT code, and its time includes a repeat of the run that saved it.", "By their coarse meshes of k-points, the list's energies can be several meV off.", "The crystal's relaxation moved far from the starting structure.", "This is the lowest state found from 19 collinear starts. The list's distances and energies, per Np, are from rougher runs with fewer k-points, on the structure relaxed from parallel spins. With the full k-points, and relaxed only where that promised a gain, the best other state lies 0.5 meV per Np higher. The list leaves out further states, from +1.7 up."]}}